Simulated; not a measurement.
{"material": "amorphous SiO₂/largely crystalline HfO₂ with an oxide layer of 75% V and 25% Be", "family": "dipole layers between amorphous silica and largely crystalline hafnia", "design": {"dopant": "Be", "codopant": "V", "share": 75}, "added_cations_1e14_per_cm2": {"Be": 1.81, "V": 5.44}, "method": "Learned potentials made this structure. NEP89 quenched the two films, and PET-MAD relaxed them, and then, with every mass set to 25 u, melted the middle of the stack at 5000 K, held it at 3200 K for 4.5 ps, cooled it to 1400 K in 9 ps and then to 100 K, and relaxed it. r²SCAN at 500 eV (PAW, Γ point, dipole correction) then relaxed it for up to 12 steps, towards 0.12 eV/Å. Atoms tagged 0 stayed where the potentials put them, and those tagged 2 moved as one body. The undoped stacks' and crystalline oxides' values were calculated beforehand in the DFT code, with the same PAW files. A threshold shift is the vacuum step of a blank, which is the same stack with a layer of HfO₂, less this stack's.", "check_against_measurements": "This method missed its check: for six elements, differences between mean shifts were 0.32 V off, where 0.25 was allowed and predicting no change gives 0.44. That supports a large change's direction, and not its size. The other quantities are unchecked. No measured shift was compared for Be. No measured shift was compared for V.", "limits": "There is no silicon channel, gate metal or fixed charge, and the layer was put at the interface by hand. The potentials have no explicit long-range electrostatics. PET-MAD's energies favour large dipoles more than r²SCAN's do, so it probably exaggerates differences between layers. The slab's free faces can set its gap. The melt's height is fixed by an assumed volume for each oxide, which the added thickness mostly repeats.", "note": "This is one small glass. Its step scatters from glass to glass by 0.6 to 1.2 V, depending on the layer, so only the mean of many is a prediction. A state's shares are as the DFT code divides it among the atoms, and another division would give other shares.", "zero_of_the_shifts": "The blank only adds HfO₂ to HfO₂, which should shift nothing, yet its vacuum step lies 0.26 ± 0.05 V from that of the stack with no layer, for an unknown cause. So the zero of these shifts is unsure by about that much, and those from the blank were mostly more negative than the measured ones.", "threshold_shift_of_all_cells_V": {"mean": 0.0, "standard_error": 0.072, "cells": 127, "mean_from_the_stack_with_no_layer": 0.265}, "r2SCAN": {"vacuum_step_hafnia_less_silica_eV": -2.012, "slab_gap_eV": 2.233, "highest_filled_state_shares": {"O": 0.95, "Si": 0.03, "Hf": 0.0, "V": 0.01, "Be": 0.02}, "lowest_empty_state_shares": {"O": 0.28, "Si": 0.0, "Hf": 0.04, "V": 0.69, "Be": 0.0}, "threshold_shift_V": 0.368, "largest_force_left_eV_per_angstrom": 0.085, "dopants": {"Be": {"effective_coordination_number": 2.88, "oxygen_bond_angstrom": 1.53, "share_of_its_oxygens_on_Si": 0.4, "share_of_its_oxygens_on_Hf": 0.4}, "V": {"effective_coordination_number": 3.87, "oxygen_bond_angstrom": 1.713, "share_of_its_oxygens_on_Si": 0.0, "share_of_its_oxygens_on_Hf": 0.82}}, "Si_O_Si_bridges": 46, "oxygens_on_one_Si": 4, "O_O_bonds": 0}, "structure_from_the_learned_potentials": {"cell_angstrom": [10.5, 10.5, 30.0], "elements": "O O O O O O Si Si Si O O O Si O Si Si Si Si O O O O O Si O O O Si O O Si O O O Si O O O Si O O Si O O O O O Si Si O Si O O O O O Si O O Si O Si O Si Si Si O O Si O O O O Hf Hf O Hf Hf O O Hf O O O Hf O O O O O O O Hf O Hf O O O O O Hf Hf O O O Hf Hf Hf O Hf O Hf O O O Hf O Hf O O O O O Hf O O O O O Hf O O Hf O Hf O O O Hf O O Hf Hf O V O Be O O O O O O V V O O V O V O O O O O O O V Be", "tags": "1100110000001101000110000111010110110110110000010000101110000101010101111222211212222121212221212122212221121111211212122121111222121111111122121111111111111111111111111", "positions_angstrom": [[0.208, 5.463, 12.568], [3.575, 5.182, 10.905], [2.245, 6.961, 6.232], [9.739, 0.756, 5.445], [1.086, 1.121, 11.464], [7.426, 10.142, 10.146], [4.377, 3.445, 7.013], [8.325, 4.834, 6.793], [2.793, 5.748, 7.16], [3.972, 4.904, 6.381], [1.731, 2.239, 9.083], [9.006, 8.667, 5.773], [5.102, 10.385, 12.351], [4.235, 9.109, 12.838], [6.05, 4.673, 9.021], [7.877, 0.204, 11.622], [5.438, 9.182, 6.849], [8.047, 7.608, 6.57], [8.058, 1.578, 7.216], [2.889, 2.865, 11.463], [3.427, 7.718, 10.799], [2.16, 9.079, 7.982], [0.265, 2.458, 7.022], [9.608, 6.411, 8.804], [4.755, 3.789, 8.573], [7.067, 3.796, 9.895], [2.922, 7.042, 13.369], [0.497, 10.122, 11.518], [3.973, 8.956, 6.174], [8.391, 4.213, 12.032], [6.451, 1.424, 7.093], [7.66, 1.815, 11.607], [3.714, 4.464, 13.427], [10.213, 9.863, 7.652], [9.829, 4.78, 11.452], [0.257, 3.563, 10.816], [1.187, 9.284, 5.575], [5.573, 6.093, 9.673], [3.991, 3.978, 11.902], [9.506, 5.06, 7.906], [9.481, 5.916, 10.32], [3.199, 5.748, 14.292], [5.422, 9.258, 8.492], [1.712, 4.614, 7.632], [3.032, 2.526, 6.899], [6.487, 8.022, 6.443], [5.645, 2.652, 6.381], [3.979, 6.424, 9.959], [9.346, 2.083, 6.356], [3.34, 6.514, 8.472], [2.411, 8.58, 6.446], [6.914, 4.845, 7.64], [2.911, 2.027, 17.733], [8.411, 7.38, 8.179], [0.464, 9.486, 10.065], [9.414, 10.252, 11.996], [1.487, 2.504, 10.691], [0.404, 7.352, 8.575], [8.251, 6.157, 5.856], [1.647, 2.975, 7.654], [6.047, 0.08, 6.29], [2.986, 8.243, 12.291], [5.942, 1.275, 8.626], [7.151, 3.344, 11.438], [10.173, 9.781, 6.031], [5.938, 10.413, 9.508], [8.738, 3.546, 5.872], [4.912, 0.086, 10.747], [0.667, 8.96, 8.596], [5.579, 3.55, 11.913], [1.588, 9.154, 12.33], [4.395, 1.083, 13.16], [9.125, 1.968, 20.651], [2.01, 4.453, 23.023], [9.007, 4.447, 23.029], [0.258, 0.312, 22.731], [0.264, 7.037, 24.124], [6.772, 7.565, 20.473], [5.535, 9.404, 20.729], [7.262, 5.562, 22.744], [8.463, 7.382, 17.997], [7.262, 0.313, 22.738], [5.513, 5.893, 24.555], [0.243, 3.034, 22.54], [3.76, 1.784, 24.124], [8.771, 7.081, 20.101], [2.009, 0.644, 24.541], [7.058, 4.337, 16.164], [5.507, 3.081, 24.508], [0.366, 2.321, 18.868], [2.019, 8.337, 24.487], [3.778, 8.286, 22.536], [0.255, 1.785, 24.123], [2.452, 10.451, 15.954], [3.768, 7.039, 24.123], [1.64, 5.344, 14.717], [9.014, 8.334, 24.501], [0.577, 5.292, 19.202], [2.014, 5.897, 24.547], [2.002, 3.083, 24.49], [5.514, 9.698, 23.019], [0.246, 7.79, 20.469], [9.01, 0.639, 24.549], [3.763, 0.313, 22.729], [5.518, 8.335, 24.499], [7.341, 3.171, 20.455], [3.228, 1.233, 14.724], [5.513, 4.448, 23.032], [1.809, 9.432, 20.856], [3.75, 5.223, 20.436], [2.069, 4.16, 20.942], [5.696, 5.563, 16.964], [5.505, 0.638, 24.547], [6.367, 1.365, 20.346], [3.475, 5.33, 18.466], [7.258, 1.785, 24.131], [5.318, 0.547, 18.092], [9.009, 9.698, 23.022], [4.708, 2.01, 15.769], [9.017, 5.891, 24.553], [3.768, 3.034, 22.542], [9.44, 9.547, 20.819], [3.766, 5.561, 22.739], [1.65, 8.961, 17.258], [1.474, 4.048, 16.957], [0.654, 0.085, 17.98], [2.246, 6.894, 20.484], [9.001, 3.082, 24.507], [7.256, 3.032, 22.546], [2.012, 9.703, 23.016], [1.704, 6.82, 17.105], [0.26, 5.559, 22.738], [3.507, 8.505, 20.313], [5.566, 4.288, 20.855], [9.773, 0.486, 19.508], [8.915, 4.45, 20.941], [0.055, 8.186, 18.549], [6.7, 10.183, 12.644], [0.829, 1.802, 16.873], [4.879, 6.895, 20.536], [0.258, 8.284, 22.538], [7.266, 7.039, 24.13], [0.151, 3.558, 20.396], [7.268, 8.283, 22.541], [6.481, 0.063, 19.26], [5.207, 3.566, 17.902], [0.223, 5.786, 14.002], [6.651, 6.291, 18.631], [9.656, 2.996, 16.408], [8.007, 0.525, 18.599], [8.783, 9.049, 16.854], [7.072, 8.777, 18.939], [1.773, 2.536, 15.031], [4.543, 2.09, 17.466], [7.97, 7.088, 14.614], [7.032, 6.559, 13.457], [9.184, 5.572, 17.409], [9.618, 9.487, 15.448], [8.553, 8.768, 14.237], [8.506, 4.047, 17.073], [9.426, 6.192, 14.746], [0.543, 8.593, 15.507], [7.077, 6.997, 16.228], [10.121, 0.619, 15.541], [3.261, 8.79, 18.391], [4.195, 5.864, 15.581], [7.937, 3.401, 18.544], [1.758, 5.424, 17.965], [1.586, 4.008, 15.429]]}, "structure_after_r2SCAN": {"cell_angstrom": [10.5, 10.5, 30.0], "elements": "O O O O O O Si Si Si O O O Si O Si Si Si Si O O O O O Si O O O Si O O Si O O O Si O O O Si O O Si O O O O O Si Si O Si O O O O O Si O O Si O Si O Si Si Si O O Si O O O O Hf Hf O Hf Hf O O Hf O O O Hf O O O O O O O Hf O Hf O O O O O Hf Hf O O O Hf Hf Hf O Hf O Hf O O O Hf O Hf O O O O O Hf O O O O O Hf O O Hf O Hf O O O Hf O O Hf Hf O V O Be O O O O O O V V O O V O V O O O O O O O V Be", "tags": "1100110000001101000110000111010110110110110000010000101110000101010101111222211212222121212221212122212221121111211212122121111222121111111122121111111111111111111111111", "positions_angstrom": [[0.148, 5.528, 12.576], [3.582, 5.166, 10.897], [2.245, 6.961, 6.232], [9.739, 0.756, 5.445], [1.036, 1.141, 11.456], [7.386, 10.135, 10.172], [4.377, 3.445, 7.013], [8.325, 4.834, 6.793], [2.793, 5.748, 7.16], [3.972, 4.904, 6.381], [1.731, 2.239, 9.083], [9.006, 8.667, 5.773], [5.049, 10.395, 12.369], [4.253, 9.052, 12.8], [6.05, 4.673, 9.021], [7.843, 0.218, 11.634], [5.438, 9.182, 6.849], [8.047, 7.608, 6.57], [8.058, 1.578, 7.216], [2.866, 2.862, 11.484], [3.386, 7.698, 10.787], [2.16, 9.079, 7.982], [0.265, 2.458, 7.022], [9.608, 6.411, 8.804], [4.755, 3.789, 8.573], [7.052, 3.805, 9.915], [2.83, 7.061, 13.363], [0.467, 10.135, 11.511], [3.973, 8.956, 6.174], [8.38, 4.224, 12.048], [6.451, 1.424, 7.093], [7.668, 1.831, 11.597], [3.666, 4.495, 13.43], [10.213, 9.863, 7.652], [9.81, 4.8, 11.457], [0.266, 3.599, 10.83], [1.187, 9.284, 5.575], [5.571, 6.095, 9.676], [3.975, 3.977, 11.916], [9.506, 5.06, 7.906], [9.457, 5.924, 10.319], [3.095, 5.763, 14.279], [5.422, 9.258, 8.492], [1.712, 4.614, 7.632], [3.032, 2.526, 6.899], [6.487, 8.022, 6.443], [5.645, 2.652, 6.381], [3.976, 6.416, 9.956], [9.346, 2.083, 6.356], [3.34, 6.514, 8.472], [2.411, 8.58, 6.446], [6.914, 4.845, 7.64], [2.645, 2.11, 17.82], [8.411, 7.38, 8.179], [0.452, 9.489, 10.065], [9.385, 10.247, 11.999], [1.474, 2.517, 10.688], [0.404, 7.352, 8.575], [8.251, 6.157, 5.856], [1.647, 2.975, 7.654], [6.047, 0.08, 6.29], [2.962, 8.245, 12.27], [5.942, 1.275, 8.626], [7.139, 3.352, 11.454], [10.173, 9.781, 6.031], [5.909, 10.421, 9.516], [8.738, 3.546, 5.872], [4.882, 0.12, 10.759], [0.667, 8.96, 8.596], [5.563, 3.534, 11.948], [1.586, 9.197, 12.324], [4.262, 1.018, 13.223], [8.804, 2.057, 20.706], [1.67, 4.544, 23.113], [8.667, 4.538, 23.119], [-0.082, 0.403, 22.822], [-0.077, 7.128, 24.215], [6.452, 7.664, 20.526], [5.218, 9.504, 20.802], [6.921, 5.653, 22.835], [8.203, 7.5, 18.059], [6.921, 0.404, 22.828], [5.172, 5.984, 24.646], [-0.098, 3.125, 22.631], [3.419, 1.875, 24.214], [8.465, 7.189, 20.181], [1.668, 0.735, 24.632], [6.881, 4.399, 16.186], [5.167, 3.172, 24.599], [0.089, 2.398, 18.956], [1.678, 8.428, 24.578], [3.437, 8.377, 22.626], [-0.086, 1.876, 24.214], [2.278, 10.429, 15.994], [3.428, 7.13, 24.214], [1.547, 5.348, 14.721], [8.674, 8.425, 24.592], [0.267, 5.351, 19.259], [1.674, 5.988, 24.638], [1.662, 3.174, 24.581], [5.173, 9.79, 23.11], [-0.068, 7.901, 20.558], [8.67, 0.73, 24.639], [3.423, 0.404, 22.82], [5.178, 8.426, 24.589], [7.006, 3.264, 20.542], [2.995, 1.198, 14.728], [5.173, 4.539, 23.122], [1.486, 9.532, 20.952], [3.402, 5.323, 20.531], [1.718, 4.259, 21.046], [5.532, 5.638, 16.97], [5.165, 0.73, 24.637], [6.048, 1.458, 20.431], [3.085, 5.345, 18.579], [6.917, 1.876, 24.221], [5.027, 0.652, 18.149], [8.669, 9.789, 23.112], [4.401, 2.062, 15.806], [8.676, 5.982, 24.643], [3.427, 3.125, 22.633], [9.121, 9.667, 20.888], [3.425, 5.652, 22.83], [1.394, 9.043, 17.332], [1.19, 4.112, 16.969], [0.39, 0.168, 18.029], [1.924, 6.993, 20.592], [8.661, 3.173, 24.597], [6.915, 3.123, 22.636], [1.671, 9.794, 23.106], [1.433, 6.902, 17.162], [-0.08, 5.65, 22.829], [3.191, 8.607, 20.416], [5.237, 4.378, 20.932], [9.471, 0.584, 19.564], [8.589, 4.535, 21.036], [-0.231, 8.266, 18.632], [6.652, 10.255, 12.669], [0.579, 1.897, 16.949], [4.561, 6.984, 20.604], [-0.083, 8.375, 22.629], [6.926, 7.13, 24.221], [-0.18, 3.642, 20.478], [6.927, 8.374, 22.631], [6.176, 0.164, 19.328], [4.94, 3.688, 17.883], [0.132, 5.824, 14.015], [6.364, 6.418, 18.665], [9.399, 3.048, 16.519], [7.698, 0.642, 18.667], [8.51, 9.186, 16.942], [6.769, 8.883, 19.006], [1.59, 2.55, 15.1], [4.268, 2.187, 17.5], [7.856, 7.121, 14.636], [6.905, 6.592, 13.487], [8.952, 5.679, 17.466], [9.365, 9.585, 15.528], [8.347, 8.826, 14.293], [8.283, 4.14, 17.162], [9.328, 6.244, 14.746], [0.261, 8.662, 15.601], [6.937, 7.054, 16.239], [9.893, 0.707, 15.562], [2.966, 8.867, 18.5], [4.048, 5.917, 15.598], [7.67, 3.565, 18.646], [1.422, 5.485, 18.003], [1.437, 4.03, 15.456]]}, "run_times": ["melt and quench of 2 cells with the learned potential PET-MAD, 64 runs (169 atoms): 3,076 to 5,686 s each on 4 vCPUs (AMD EPYC, Intel Xeon).", "r²SCAN relaxation, 127 runs (169 atoms): 107 to 1,197 s each on 16 vCPUs (AMD EPYC, Intel Xeon).", "HSE06 single point, 4 runs (169 atoms): 589 to 665 s each on 16 vCPUs (AMD EPYC)."]}